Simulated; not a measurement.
{"formula": "BaSm2CuO5", "space_group": "Pnma", "property": "the electronic and static permittivities, Born charges and optical vibrations at Γ", "method": {"name": "the dielectric response, starting from the crystal as relaxed in HSE06+D3", "program": "Our DFT code and perhaps", "as_run": ["Our DFT code calculated the response to a field and the vibrations at Γ by perturbation theory in HSE06+D3, for the relaxed crystal, in its magnetic order. The force constants come from a coarser k-mesh than usual, on which soft polar vibrations come out too soft."], "in_general": "Perturbation theory gives the electronic permittivity and, except in most magnets, the Born charges. Where it can't take the ground state's functional, another stands in. Harmonic vibrations give the ions' part. Against measurements, r²SCAN's electronic permittivity was typically 5% off (HSE06's 2%), at worst 31% high or 66% low, and the top frequency 3%. Across 120 crystals, r²SCAN's static permittivity was typically 4% off below 20, and 21% above. Our DFT code gives the electrons' response and force constants. A repeat uses VASP. Our own scripts take slopes where runs give only forces or Berry phases, impose symmetry and sum rules, find the modes, and apply Gonze and Lee's formulas.", "caveats": ["Our PAW files hold the 4f electrons of Sm in the core, as those of a trivalent ion, so its 4f moments and levels are left out unless a method treats that shell by name."]}, "notes": ["Our DFT code calculated the response to a field and the vibrations at Γ by perturbation theory in HSE06+D3, for the relaxed crystal, in its magnetic order. The force constants come from a coarser k-mesh than usual, on which soft polar vibrations come out too soft."], "caution": "Some of these results are doubtful; see the notes after them.", "values": {"electronic_permittivity": null, "static_permittivity": null, "refractive_index": null, "birefringence": null, "lowest_optical_vibration_at_Γ_in_cm⁻¹": null, "highest_vibration_at_Γ_without_the_longitudinal_shift_in_cm⁻¹": null, "highest_vibration_at_Γ_with_the_longitudinal_shift_in_cm⁻¹": null}, "structure": {"cell": {"a": 12.243, "b": 5.697, "c": 7.195}, "sites": [["Ba", "4c", 0.0934, 0.25, 0.0697], ["Sm", "4c", 0.2109, 0.25, 0.6149], ["Sm", "4c", 0.4257, 0.25, 0.8954], ["Cu", "4c", 0.3398, 0.25, 0.2861], ["O", "4c", 0.4021, 0.25, 0.5737], ["O", "8d", 0.0666, 0.5112, 0.6699], ["O", "8d", 0.227, 0.008, 0.3506]], "relaxed_in": "HSE06+D3", "starting_structure": "a measured one from the Crystallography Open Database"}, "notes_on_the_results": {"notes": ["This tool's values are printed only as calculated, and are too unsure to count as results. The response to a field didn't converge with the k-points of our usual mesh, and a run on a finer one gave no result.", "Electronic permittivity ε∞, with the ions held: 4.45 along a, 4.35 along b and 4.17 along c, with a mean of 4.32. Well below the gap and above the vibrations, the mean gives a refractive index of 2.080, and the birefringence is 0.068.", "Born charges in e, as means over directions, with their range over an element's sites: Ba +2.80, Sm +3.80 to +4.04, Cu +1.79, O −2.63 to −2.42.", "Static permittivity, with the ions free and the cell held: 16.2 along a, 18.8 along b and 18.3 along c, with a mean of 17.8. Of the 13.4 that the ions add to the mean, 1.50 comes from the vibration at 84 cm⁻¹ (kinetic energy 55% Ba and 32% O), 1.37 from that at 90 cm⁻¹ (79% Ba and 12% Sm) and 1.34 from that at 210 cm⁻¹ (51% O, 24% Cu and 24% Sm). The polar vibrations' mean frequency, weighted by what each adds and taken over inverse squares, is 145 cm⁻¹.", "Optical vibrations at Γ, without the longitudinal shift, run from 62 to 628 cm⁻¹, and number 105. The lowest one's kinetic energy is 67% Ba and 26% Sm, and the highest one's 100% O. With the field that a long polar wave brings, the highest frequency in any direction is 633 cm⁻¹."], "on_the_method": {"caveats": ["This tool's values are printed only as calculated, and are too unsure to count as results."]}}, "run_times": {"this_calculation": ["Our DFT code, HSE06+D3 DFPT Γ-point phonons with their ground state (36 atoms, 8 k-points, spin-polarised): 3.1 h on 32 vCPUs (Intel Xeon).", "Our DFT code, HSE06 single point (36 atoms, 12 k-points, spin-polarised): 7.2 min on 16 vCPUs (AMD EPYC).", "Our DFT code, HSE06 DFPT permittivity and Born charges with their ground state (36 atoms, 12 k-points, spin-polarised): 82 min on 32 vCPUs (Intel Xeon).", "Our DFT code, HSE06 DFPT permittivity and Born charges with their ground state, unfinished (36 atoms, 40 k-points, spin-polarised): 10 h on 32 vCPUs (AMD EPYC).", "Together these used 465 vCPU-hours."]}}